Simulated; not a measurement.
{"formula": "BaLa2In2S7", "space_group": "Pbam", "property": "the gap in a hybrid whose exact exchange follows the crystal's screening at every distance", "method": {"name": "a range-separated dielectric-dependent hybrid, starting from the crystal as relaxed in r²SCAN", "program": "dft", "run_in": "DD-RSH-CAM with spin–orbit coupling", "in_general": "DD-RSH-CAM (Chen et al., 2018, Phys. Rev. Materials 2, 073803) has full exact exchange at short range, and at long range a share 1/ε∞, by r²SCAN. Elements beyond Ni bring spin–orbit coupling, except beside some lanthanides. Zero-point motion is omitted. On 37 semiconductors without O or Cu, at measured cells, its mean error was 0.16 eV, and plain HSE06's 0.22. Many oxides' gaps are 0.5 to 1 eV too wide. The DFT code gives the permittivity, the screening and the levels. Our own scripts fit the range, and find the band edges, taking levels between the k-mesh's points from a like hybrid of shorter range."}, "notes": ["The DFT code calculated the crystal as relaxed in r²SCAN, with no atom moved, and made its orbitals self-consistent in the dielectric-dependent hybrid DD-RSH-CAM. Here its share of exact exchange falls from 100% at short range to 15.7% at long range, and the rest is PBE's. The share is half way down when two electrons are 0.38 Å apart."], "values": {"band_gap_by_DD-RSH-CAM_in_eV": 2.56, "excess_of_the_least_direct_gap_over_the_band_gap_by_DD-RSH-CAM_in_eV": 0, "electronic_permittivity_by_r²SCAN": 6.36, "inverse_range_of_the_screening_in_Å⁻¹": 1.27}, "structure": {"cell": {"a": 11.678, "b": 12.505, "c": 4.09}, "sites": [["Ba", "2a", 0, 0, 0], ["La", "4g", 0.1195, 0.3551, 0], ["In", "4h", 0.2087, 0.6212, 0.5], ["S", "2d", 0, 0.5, 0.5], ["S", "4g", 0.1402, 0.7141, 0], ["S", "4h", 0.0861, 0.1944, 0.5], ["S", "4h", 0.2136, 0.9373, 0.5]], "relaxed_in": "r²SCAN", "starting_structure": "a calculated one from the Open Quantum Materials Database"}, "notes_on_the_results": {"notes": ["The share at long range is the inverse of the electronic permittivity, which by perturbation theory in r²SCAN is 6.36, the mean of the principal values 6.28, 6.38 and 6.42.", "The inverse range, μ = 1.27 Å⁻¹, is fitted to the screening, as calculated at 1384 wavevectors in the random-phase approximation on r²SCAN's bands.", "Band gap in DD-RSH-CAM, with spin–orbit coupling: 2.56 eV, direct, at Γ. Without the coupling the band gap is 2.57 eV. The change that the coupling makes was found on a coarser k-mesh."]}, "run_times": {"this_calculation": ["r²SCAN DFPT permittivity and Born charges with their ground state (24 atoms, 32 k-points, further k-points of its own for the field's response): 4.2 min on 16 vCPUs (Intel Xeon).", "RPA@r²SCAN dielectric matrix at one q-point with its ground state (24 atoms, 2 k-points, 2,492 empty bands, 100 eV screening cutoff): 3.3 min on 16 vCPUs (Intel Xeon).", "DD-RSH-CAM single point (24 atoms, 24 k-points): 1.8 min on 32 vCPUs (AMD EPYC).", "DD-RSH-CAM single point (24 atoms, 6 k-points): 70 s on 16 vCPUs (AMD EPYC).", "DD-RSH-CAM's screened stand-in single point with band energies (24 atoms, 24 k-points, bands at 4 k-points): 2.4 min on 32 vCPUs (AMD EPYC).", "DD-RSH-CAM's screened stand-in single point with band energies (24 atoms, 6 k-points, bands at 6 k-points): 2.1 min on 16 vCPUs (AMD EPYC).", "r²SCAN+SOC single point with band energies (24 atoms, 12 k-points, with a search for the band edges over many further k-points): 42 s on 16 vCPUs (AMD EPYC).", "DD-RSH-CAM+SOC single point (24 atoms, 6 k-points): 16 min on 16 vCPUs (AMD EPYC).", "Together these used 9.5 vCPU-hours."]}}